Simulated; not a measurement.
{"formula": "Ba2MgP2", "space_group": "Cmc2_1", "property": "phonon spectrum", "method": {"name": "harmonic phonons by finite displacements in r²SCAN+rVV10", "program": "The DFT code for the forces and phonopy 4.13 for the interpolation, with our own scripts for the force constants and sums", "known_error": "In our tests of r²SCAN on insulators without moments, the highest optical frequency at Γ, without any longitudinal shift, was typically 1.3% from the measured one (91 crystals) and the entropy at 298 K 1.2% (62), with nine in ten within about 6 and 4%, but one soft polar mode was 30% too low."}, "notes": ["The force constants are from frozen waves at 6 distinct wavevectors, on a superlattice that is at least 8 Å across.", "The LO–TO splitting is from Born charges and ε∞ found by perturbation theory with r²SCAN.", "The optical frequencies at Γ are without the shift of the longitudinal modes.", "On a superlattice under 10 Å across the displacements may be off by 5% or more, since it has few of the long waves on which they rest.", "The sums over the modes are given whether or not the crystal survives to each temperature, and leave out anharmonicity and thermal expansion.", "An instability between the calculated wavevectors could be missed, as could a weak one to a uniform strain.", "The Debye temperature is that of a Debye spectrum with the same mean frequency, and can lie far from the usual one, which rests on the sound waves.", "The dispersion's lines are in the reciprocal axes of the conventional cell, and run from Γ up to the wave that doubles the primitive cell. A point with * is interpolated, which is least sure for the lowest branches, and can make a real mode imaginary. At ζ = 0 the longitudinal modes have their shift for that direction. On a superlattice under 10 Å across, a low mode with * can be off by half or more, as one was in our test of HfVGe.", "Wavevectors q are in the reciprocal axes of the conventional cell. After ≡ comes the shortest equivalent one.", "The remaining notes are on the crystal's structure and ground state.", "The gap in r²SCAN+rVV10 is typically 20 to 30% too narrow, by our tests."], "structure": {"cell": {"a": 4.468, "b": 16.898, "c": 8.002}, "sites": [["Ba", "4a", 0, 0.0445, 0], ["Ba", "4a", 0, 0.2033, 0.3273], ["Mg", "4a", 0, 0.4074, 0.1397], ["P", "4a", 0, 0.1674, 0.7097], ["P", "4a", 0, 0.4458, 0.8061]], "relaxed_in": "r²SCAN+rVV10", "starting_structure": "a calculated one, made by putting other elements into a structure from the Materials Project or the Crystallography Open Database and relaxing it with the learned potential PET-OMat"}, "values": {"has_imaginary_modes": false, "highest_frequency_cm-1": 335, "optical_frequencies_at_gamma_cm-1": [62, 65, 70, 74, 82, 84, 89, 106, 118, 145, 152, 153, 156, 165, 190, 192, 192, 195, 206, 230, 240, 243, 248, 269, 287, 288, 288], "highest_longitudinal_frequency_at_gamma_cm-1": 335, "frequencies_at_zone_boundary_cm-1": {"q = (1, 0, 0) ≡ (0, 1, 0)": [40, 44, 50, 50, 64, 67, 78, 80, 83, 84, 103, 110, 151, 156, 157, 165, 184, 190, 192, 192, 196, 210, 216, 241, 248, 251, 288, 288, 295, 301], "q = (1, 0, 1/2) ≡ (0, 1, 1/2)": [40, 40, 54, 54, 67, 67, 72, 72, 89, 89, 111, 111, 153, 153, 163, 163, 170, 170, 192, 192, 203, 203, 235, 235, 257, 257, 288, 288, 295, 295], "q = (0, 0, 1/2)": [40, 40, 50, 50, 62, 62, 73, 73, 87, 87, 109, 109, 152, 152, 157, 157, 170, 170, 193, 193, 208, 208, 236, 236, 265, 265, 288, 288, 290, 290], "q = (1/2, 1/2, 1/2)": [52, 52, 76, 76, 82, 82, 89, 89, 94, 94, 100, 100, 177, 177, 184, 184, 188, 188, 209, 209, 218, 218, 231, 231, 241, 241, 275, 275, 282, 282], "q = (1/2, 1/2, 0)": [63, 66, 71, 75, 81, 83, 86, 88, 90, 98, 104, 109, 167, 169, 176, 186, 193, 198, 203, 210, 216, 223, 227, 231, 231, 243, 269, 277, 284, 286]}, "dispersion_cm-1": {"(ζ, 0, 0)": {"ζ = 0": [0, 0, 0, 62, 66, 70, 74, 82, 84, 89, 106, 118, 145, 152, 156, 165, 166, 190, 192, 195, 206, 216, 230, 240, 243, 248, 269, 287, 288, 335], "ζ = 1/2*": [63, 66, 71, 74, 82, 82, 87, 88, 90, 97, 104, 109, 167, 169, 176, 186, 193, 198, 203, 211, 217, 222, 227, 230, 231, 243, 269, 277, 284, 286], "ζ = 1": [40, 44, 50, 50, 64, 67, 78, 80, 83, 84, 103, 110, 151, 156, 157, 165, 184, 190, 192, 192, 196, 210, 216, 241, 248, 251, 288, 288, 295, 301]}, "(0, ζ, 0)": {"ζ = 0": [0, 0, 0, 62, 65, 70, 74, 82, 84, 89, 107, 118, 152, 153, 156, 165, 176, 192, 192, 194, 195, 206, 230, 240, 244, 257, 287, 288, 288, 304], "ζ = 1/2*": [24, 26, 39, 60, 61, 63, 78, 81, 84, 94, 100, 115, 151, 156, 156, 165, 179, 191, 191, 192, 197, 207, 224, 241, 245, 255, 288, 288, 290, 303], "ζ = 1": [40, 44, 50, 50, 64, 67, 78, 80, 83, 84, 103, 110, 151, 156, 157, 165, 184, 190, 192, 192, 196, 210, 216, 241, 248, 251, 288, 288, 295, 301]}, "(0, 0, ζ)": {"ζ = 0": [0, 0, 0, 62, 65, 70, 74, 82, 84, 89, 106, 118, 145, 152, 153, 160, 171, 190, 192, 192, 197, 221, 230, 243, 248, 269, 279, 288, 288, 300], "ζ = 1/4*": [24, 29, 39, 60, 61, 67, 67, 77, 81, 99, 105, 113, 149, 151, 153, 162, 167, 183, 192, 193, 199, 220, 227, 240, 255, 275, 277, 288, 288, 297], "ζ = 1/2": [40, 40, 50, 50, 62, 62, 73, 73, 87, 87, 109, 109, 152, 152, 157, 157, 170, 170, 193, 193, 208, 208, 236, 236, 265, 265, 288, 288, 290, 290]}}, "density_of_states": {"bin_width_cm-1": 20, "percent_of_modes": [0, 1, 6, 13, 13, 6, 0, 3, 10, 11, 9, 8, 6, 5, 6, 2, 0]}, "mean_frequency_cm-1": 163, "mean_frequency_by_element_cm-1": {"Ba": 88, "Mg": 223, "P": 209}, "debye_temperature_of_the_mean_frequency_K": 313, "widest_gap_cm-1": 27, "branch_groups": [{"branches": 12, "range_cm-1": [0, 118], "kinetic_energy_percent": {"Ba": 92}}, {"branches": 18, "range_cm-1": [145, 335], "kinetic_energy_percent": {"P": 63, "Mg": 31}}], "zero_point_energy_meV_per_atom": 30.3, "vibrational_free_energy_meV_per_atom": {"50 K": 30, "100 K": 25, "200 K": 4, "298 K": -27, "600 K": -167, "1000 K": -412}, "vibrational_entropy_J_per_K_mol_atoms": {"50 K": 4.6, "100 K": 12.9, "200 K": 26.2, "298 K": 35.3, "600 K": 52.2, "1000 K": 64.8}, "isochoric_heat_capacity_J_per_K_mol_atoms": {"50 K": 8.1, "100 K": 16.0, "200 K": 21.9, "298 K": 23.5, "600 K": 24.6, "1000 K": 24.8}, "isochoric_specific_heat_at_298_K_J_per_g_K": 0.325, "mean_on_site_force_constant_N_per_m": {"Ba": 74, "Mg": 76, "P": 84}, "rms_displacement_along_one_axis_at_298_K_Å": {"Ba": 0.104, "Mg": 0.106, "P": 0.099}, "rms_displacement_along_one_axis_at_0_K_Å": {"Ba": 0.04, "Mg": 0.06, "P": 0.054}, "rms_displacement_by_axis_at_298_K_Å": {"Ba": {"a": 0.101, "b": 0.107, "c": 0.105}, "Mg": {"a": 0.095, "b": 0.108, "c": 0.115}, "P": {"a": 0.092, "b": 0.102, "c": 0.103}}}, "ground_state": {"method": "r²SCAN+rVV10", "program": "dft", "energy_above_hull_meV_per_atom": 0, "magnetic_order": "none"}, "notes_on_the_results": {"notes": ["The zone's boundary is listed only where a wave doubles the cell. The softest mode there has 78% of its kinetic energy on Ba and 16% on P, and moves the atoms mostly along c."]}, "run_times": {"this_property": ["r²SCAN+rVV10 single point (10 atoms, 80 k-points): 29 s on 4 vCPUs (AMD EPYC).", "r²SCAN+rVV10 single point, 80 runs: from 8 s (10 atoms, 80 k-points) to 25 s (20 atoms, 40 k-points) on 16 vCPUs, summing to 21 min.", "r²SCAN DFPT permittivity and Born charges with their ground state (10 atoms, 80 k-points, further k-points of its own for the field's response): 37 s on 16 vCPUs (AMD EPYC).", "phonopy, phonon spectrum and thermal properties from given force constants (10 atoms): 2 s on 4 vCPUs (AMD EPYC).", "phonopy, phonon density of states from given force constants (10 atoms): 2 s on 4 vCPUs (AMD EPYC).", "phonopy, phonon dispersion from given force constants (10 atoms): 2 s on 4 vCPUs (AMD EPYC).", "Together these used 5.9 vCPU-hours."]}}